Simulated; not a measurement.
{"formula": "TiCr2B4", "space_group": "Immm", "property": "magnetic moments under pressure", "method": {"name": "r²SCAN, from cells of slightly less and more volume with the shape and atoms relaxed, at 0 K", "program": "our DFT code", "known_error": "In our tests of r²SCAN on three strongly magnetic metals, the net moment's fall with pressure was within 12% of the measured one in two of them, but three times too small in YFe₂, and in 29 crystals whose d ln m/d ln V was 1 or more, another meta-GGA found no magnetic order in half, and typically differed by a factor of two in the rest."}, "notes": ["The remaining notes are on the crystal's structure and ground state.", "r²SCAN puts the magnetic metals Cr, Fe and Co too low in energy beside many of their compounds, so one that has been made can seem unstable, most of all where that element is among its competing phases.", "r²SCAN can give a metal moments that are too large, or that the real one lacks, and can choose the wrong order."], "caution": "The crystal's structure or ground state is in some doubt; see the notes after the results.", "structure": {"cell": {"a": 2.972, "b": 3.097, "c": 12.979}, "sites": [["Ti", "2a", 0, 0, 0], ["Cr", "4j", 0.5, 0, 0.1873], ["B", "4i", 0, 0, 0.4317], ["B", "4j", 0.5, 0, 0.3593]], "relaxed_in": "r²SCAN", "starting_structure": "a calculated one from the Alexandria database"}, "values": {"log_moment_slope_with_log_volume": 6.9, "hydrostatic_bulk_modulus_GPa": 196}, "ground_state": {"method": "r²SCAN", "program": "our DFT code", "energy_above_hull_meV_per_atom": 55, "magnetic_order": "antiferromagnetic"}, "repeats": [{"of": "a calculation under pressure", "report": ["This is VASP's calculation of the response to pressure, in r²SCAN, after the crystal was relaxed again.", "Under pressure: with 2% less and more volume (steps of 0.02 in ln V), and the shape and atoms relaxed, in the same magnetic order, the pressure changes by +4.10 and −3.68 GPa, which is a bulk modulus of 195 GPa.", "The integral of the spin density's size, which is 0.48 μB per atom, changes by −13.92% when squeezed and by +13.19% when stretched, so d ln m/d ln V is 6.78.", "To allow for noise, this repeat takes a kink 1.5 times as large as a first run would. It may leave a strained cell's shape less fully relaxed."], "run_times": {"this_calculation": ["The learned potential PET-OMat, finite-difference Hessian to precondition DFT's relaxation, 4 runs (14 atoms): 8 to 12 s each on 4 vCPUs (AMD EPYC), summing to 43 s."]}}], "notes_on_the_results": {"notes": ["With 2% less and more volume (steps of 0.02 in ln V), and the shape and atoms relaxed, in the same magnetic order, the pressure changes by +4.12 and −3.70 GPa, which is a bulk modulus of 196 GPa. Each 1% of volume changes a by 0.24%, b by 0.49% and c by 0.27%.", "The integral of the spin density's size, which is 0.48 μB per atom, changes by −14.13% when squeezed and by +13.47% when stretched, so d ln m/d ln V is 6.90.", "The remaining notes are on the crystal's structure and ground state.", "In its magnetic order, a distortion strains the crystal by up to 0.3%, which is averaged out in the structure that is given."]}, "run_times": {"this_property": ["Our DFT code, r²SCAN relaxation in a fixed cell, 7 runs (14 atoms, 768 k-points, spin-polarised): from 40 s (3 steps) to 1.8 min (4 steps) on 16 vCPUs (Intel Xeon), summing to 8.5 min."]}}